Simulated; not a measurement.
{"property": "capture of carriers at a defect's level", "host": "bixbyite In₂O₃", "formula": "In2O3", "space_group": "Ia-3", "defect": "Mo on a site of In next to an interstitial O", "symbol": "Mo_In–O_i", "level": "(+3/+2)", "lies_on": "site 2 of In's 2 kinds (6 O at a mean 2.19 Å in the crystal)", "series": ["Capture at the levels of Mo_In–O_i in bixbyite In₂O₃", "Capture at the (+3/+2) level of Mo_In in bixbyite In₂O₃, alone and with a neighbouring defect", "Capture at the (+3/+2) level of O_i in bixbyite In₂O₃, alone and with a neighbouring defect"], "method": "Every value is calculated by DFT, and not measured, in our plane-wave PAW DFT code. Each is under its method's name: the screened hybrid HSE06; DD-r²SCAN, which is r²SCAN with a share of 1/ε∞ = 0.232 of unscreened exact exchange; the middle-range hybrid HISS; or plain r²SCAN, whose gap is too narrow. The cell has 160 sites, on r²SCAN's lattice, with one mean-value k-point and smooth cutoffs centred on 510 eV (HSE06 and HISS) and 540 eV (DD-r²SCAN and r²SCAN). Each charge's start came from a search of many sites, shapes and spins in r²SCAN and HSE06, on an earlier build. HSE06 relaxed those starts. To find two states that a downhill path joins, one charge's structure is then given the other charge and relaxed. Each method relaxed both states at those spins, and followed each along the line through the minima, with closed shells kept unpolarised. Lower electronic states were searched for at both minima's structures, and not at the other points. The points take a looser SCF tolerance than the default, which moved a test's energy by under 0.2 meV. Where the carrier leaves its orbital on the defect, the difference of the two curves is extended as a straight line. Levels have Kumagai and Oba's correction (Phys. Rev. B 89, 195205), and count from that method's own band edges. The ions beyond the cell are added, as a second vibration that a point charge displaces, to the relaxation energies, Huang–Rhys factors, light, barriers and cross-sections. Cross-sections follow Alkauskas, Yan and Van de Walle (Phys. Rev. B 90, 075202), on each method's anharmonic curves. All take HSE06's electron–phonon coupling with the bands within 26 meV of the edge, uncorrected for the cell's charge, and a point charge's Sommerfeld factor at HSE06's harmonic mean mass. That analysis is by our own code. There is no spin–orbit coupling, dispersion term, vibrational entropy or narrowing of the gap by vibrations.", "lab_check": {"result": "This kind missed most of the marks that were set before it was compared with measurements. Only its levels passed. The figures are HSE06's, mostly for Si, Ge and GaN, and no gate oxide or silicon nitride was checked.", "levels": "Passed in HSE06 and DD-r²SCAN, and missed in the other two. 55 of 57 were found, and missed by 0.13 eV on average (10% of the gap), and by up to 0.67. DD-r²SCAN's missed by 0.13, HISS's by 0.18 and r²SCAN's by 0.28. Differences within a host missed by 0.14 eV, which is 90% of their mean size, though those over 0.2 eV had the right sign in 93% of pairs. The only three in oxides (Ga₂O₃ and ZnO) were all about 0.4 eV too shallow (34 to 71% of their depth). HSE06's gaps of GaN and AlN are 8% too narrow, and the other hybrids' 5 to 16% too wide. Oxides' gaps may be further off.", "relaxation_energies": "Missed. 20 were too large by 0.17 eV on average (53% of the measured mean), as an offset and not a factor, and the other hybrids' were larger still. In GaN about 0.07 eV of that comes from how the measured ones are defined. Changes within a host were good to 28%, and those over 0.1 eV had the right sign in 96% of pairs. Ten phonon energies were 37% too low, largely as they leave out the ions beyond the cell.", "light": "Missed. All 16 energies were too low, by 0.45 eV on average (17%; DD-r²SCAN's missed by 12% and HISS's by 11%) and by up to 1.3 in ZnO, though changes over 0.2 eV within a host all had the right sign. Ten widths in GaN were within 11% on average, but their order was unreliable.", "cross_sections": "Missed badly. 30 of 44 got a value. The 16 that release under three times their relaxation energy were off by a median factor of 10, and by up to 10⁵. The other 14 were off by a median factor of about 6,000, and by up to 10¹⁰ or more, nearly all too low, as were all 7 at attractive centres.", "barriers": "Missed. The cross-sections' own had a value for only 11, which missed by 0.02 eV on average, or as much as their size. Of the 16 classical barriers on the curves, 8 were under 0.1 eV, and the rest were 0.12 to 2.3 eV. So a high barrier or a small cross-section here doesn't show that the real capture is slow."}, "known_error": "A random sample, of 69 levels of 25 defects, was repeated in HSE06 in a cell about twice as large, at one k-point. In gaps over 2 eV the levels moved by 0.3% of the gap on average, the relaxation energies by 1.5% of their mean and the barriers by 5% of theirs. In narrower gaps those were 1.3%, 7% and 27%, the last mostly in a few cases. Cross-sections typically moved under twofold, but at worst by over 10⁵ (in Ge). By the later, fuller set of those repeats, about one in nine distances between the minima, and one in seven Huang–Rhys factors, moved by 10% or more. Searching 26 crossings in all coordinates changed their barriers by about 20% of their mean, and lowered 5 by over 0.1 eV. In a small cell, VASP's HSE06 repeated 172 sums of the two relaxation energies to 0.3% of their mean in the wider gaps, and to 0.5% in the narrower. In one more it ended in another electronic state, and was 55% higher. A barrier that rests on an extended curve is rough. Searching 61 defects again, with three times the random moves, found a lower state at 7 of their 183 stable charges (4%).", "definitions": "Q is the mass-weighted distance along the straight line from the higher charge's minimum (x = 0) to the lower's (x = 1). A charge's relaxation energy is its energy at the other's structure above its own minimum. Its phonon energy is from the cell's curvature along Q about that minimum, and its Huang–Rhys factor counts the phonons in its relaxation. A barrier on the curves is the least classical energy at which the two states meet, with the carrier at its band's edge. Tunnelling or a crossing off the line can make a real activation energy far lower, and a repulsive centre's field adds to it. Marcus's is (released − λ)²/4λ, for the mean relaxation energy λ, where the two are within twofold. A capture is inverted if it releases more than the final charge's relaxation energy. Light's energies are vertical ones, between the level and that band's edge. They're given where they lie in the gap and both charges keep the carrier on the defect, and don't show that it glows. A width is at half height, for a Gaussian. It takes one vibration along the line for all those in the cell, and so is narrower than they would give wherever soft and stiff ones both take part. A cross-section is for direct capture by many phonons alone, into one final structure, and is the coefficient over √(3kT/m), with the density-of-states mass. It leaves out capture through excited or hydrogen-like states, other vibrations, Auger capture and light, so a real one can be far larger. The carrier is taken to be in its band, though many oxides trap holes by themselves. A host's atom between the sites, with an empty site beside it, has sometimes just swung aside by about 1 Å, with its bonds whole. A small v is a vacancy.", "notes_with_values_in_HSE06_unless_they_name_another_method": ["In this host HSE06 traps a hole with no defect, about 0.12 eV from its band's edge. So a defect binds one only by as much as its level is deeper than that.", "Some of these results are doubtful; see the notes after them."], "band_gap_eV": {"HSE06": 2.6, "DD-r²SCAN": 3.52, "HISS": 3.55, "r²SCAN": 1.67}, "level_above_valence_band_eV": {"HSE06": 1.45, "DD-r²SCAN": 1.76, "HISS": 1.64, "r²SCAN": 0.93}, "distance_between_the_minima_u½Å": {"HSE06": 2.09, "DD-r²SCAN": 2.1, "HISS": 2.19, "r²SCAN": 1.89}, "longest_move_of_an_atom_Å": {"HSE06": 0.21, "DD-r²SCAN": 0.2, "HISS": 0.22, "r²SCAN": 0.17}, "part_of_each_relaxation_energy_from_ions_beyond_the_cell_eV": 0.22, "states": [{"charge": 3, "net_spin_μB": 0, "structure_in_HSE06": "One O lies between the sites, with 1 O at 1.41 Å, 1 Mo at 2.00 Å and 1 In at 2.24 Å. One Mo lies on a 6-fold site of In, with 7 O at 1.80 to 2.10 Å. Those two atoms are 2.00 Å apart. Of the host's other atoms, these have drawn apart: O–In from 2.21 to 3.02 Å.", "relaxation_energy_eV": {"HSE06": 0.89, "DD-r²SCAN": 0.93, "HISS": 1.0, "r²SCAN": 0.76}, "phonon_energy_meV": {"HSE06": 36, "DD-r²SCAN": 37, "HISS": 37, "r²SCAN": 36}, "Huang_Rhys_factor": {"HSE06": 22.0, "DD-r²SCAN": 22.0, "HISS": 24.0, "r²SCAN": 18.0}}, {"charge": 2, "net_spin_μB": 1, "structure_in_HSE06": "One O lies between the sites, with 1 O at 1.42 Å, 1 Mo at 1.99 Å and 1 In at 2.21 Å. One Mo lies on a 6-fold site of In, with 7 O at 1.92 to 2.19 Å. Those two atoms are 1.99 Å apart. Of the host's other atoms, these have drawn apart: O–In from 2.21 to 3.02 Å.", "relaxation_is_a_rough_one_from_an_extended_curve_in": "r²SCAN", "relaxation_energy_eV": {"HSE06": 0.99, "DD-r²SCAN": 1.04, "HISS": 1.12, "r²SCAN": 0.83}, "phonon_energy_meV": {"HSE06": 39, "DD-r²SCAN": 40, "HISS": 40, "r²SCAN": 39}, "Huang_Rhys_factor": {"HSE06": 23.0, "DD-r²SCAN": 24.0, "HISS": 26.0, "r²SCAN": 19.0}}], "electron_capture": {"reaction": "Mo_In–O_i(+3) + e⁻ → Mo_In–O_i(+2)", "centre": "attractive", "energy_released_eV": {"HSE06": 1.15, "DD-r²SCAN": 1.76, "HISS": 1.91, "r²SCAN": 0.74}, "barrier_rests_on_an_extended_curve_in": "HSE06 and r²SCAN", "barrier_on_the_curves_eV": {"HSE06": 0.01, "r²SCAN": 0.0}, "Marcus's_barrier_eV": {"HSE06": 0.01, "DD-r²SCAN": 0.15, "HISS": 0.17, "r²SCAN": 0.0}, "emitted_light_eV": {"HSE06": 0.16, "DD-r²SCAN": 0.72, "HISS": 0.79}, "its_width_at_0_K_eV": {"DD-r²SCAN": 0.52, "HISS": 0.54}, "absorbed_light_that_frees_the_carrier_eV": {"HSE06": 2.04, "DD-r²SCAN": 2.69, "HISS": 2.91, "r²SCAN": 1.5}, "doubts_on_the_cross_section": "An attractive centre often captures much faster through its hydrogen-like states.", "direct_multiphonon_cross_section_at_300_K_cm²": {"HSE06": 4.1e-15, "DD-r²SCAN": 2.8e-16, "HISS": 1.9e-16, "r²SCAN": 3.6e-15}, "its_range_among_the_hybrids_in_decades": 1.3, "in_HSE06": {"coupling_eV_per_u½Å": 0.0062, "coupling_taken_at": "Mo_In–O_i(+2)", "Sommerfeld_factor_at_300_K": 22.0, "coefficient_at_300_K_cm³_per_s": 1e-07, "cross_section_cm²": {"150 K": 8.6e-15, "450 K": 2.6e-15}, "its_activation_energy_near_300_K_eV": -0.03}}, "hole_capture": {"reaction": "Mo_In–O_i(+2) + h⁺ → Mo_In–O_i(+3)", "centre": "repulsive", "energy_released_eV": {"HSE06": 1.45, "DD-r²SCAN": 1.76, "HISS": 1.64, "r²SCAN": 0.93}, "barrier_on_the_curves_eV": {"r²SCAN": 0.01}, "Marcus's_barrier_eV": {"HSE06": 0.07, "DD-r²SCAN": 0.15, "HISS": 0.08, "r²SCAN": 0.01}, "emitted_light_eV": {"HSE06": 0.57, "DD-r²SCAN": 0.83, "HISS": 0.64, "r²SCAN": 0.17}, "its_width_at_0_K_eV": {"DD-r²SCAN": 0.47, "HISS": 0.48}, "absorbed_light_that_frees_the_carrier_eV": {"HSE06": 2.44, "DD-r²SCAN": 2.8, "HISS": 2.76}, "doubts_on_the_cross_section": "A point charge overstates the repulsion of so heavy or weakly screened a carrier.", "direct_multiphonon_cross_section_at_300_K_cm²": {"HSE06": "under 1e-24", "DD-r²SCAN": "under 1e-24", "HISS": "under 1e-24", "r²SCAN": "under 1e-24"}, "in_HSE06": {"coupling_eV_per_u½Å": 0.0027, "coupling_taken_at": "Mo_In–O_i(+3)", "Sommerfeld_factor_at_300_K": 2.3e-10}}, "agreement_between_methods": {"the_level_lies": {"in the gap's upper half": "HSE06, DD-r²SCAN and r²SCAN", "in the gap's lower half": "HISS"}, "the_lower_barrier_on_the_curves_is": {"the electron's": "HSE06 and DD-r²SCAN", "neither, within 0.05 eV or both too high": "HISS and r²SCAN"}, "the_electron's_capture_is": {"inverted": "HSE06, DD-r²SCAN and HISS", "not inverted": "r²SCAN"}, "the_hole's_capture_is": {"inverted": "HSE06, DD-r²SCAN, HISS and r²SCAN"}, "range_of_λ_among_the_hybrids_as_percent_of_its_mean": 12}, "atoms_in_HSE06": {"orbital_that_takes_the_carrier": "By Löwdin's projections at x = 0.5 and one k-point, which can make like atoms differ, it has 67% on Mo1 (mostly d) and 8% on O3 (mostly p), and 1% on the half of the atoms that is furthest from the defect.", "bonds_and_near_distances_that_change_most_Å_from_+3_to_+2": ["In4–O3 2.429 → 2.227", "In5–O3 2.583 → 2.385", "Mo1–O3 1.801 → 1.920", "O6–Mo1 1.956 → 2.053", "O7–Mo1 2.099 → 2.194", "O4–In3 2.375 → 2.299"], "columns": "atom | place at x = 0, in Å from the defect's middle | move to x = 1, in Å | moments at x = 0 and 1, in μB | Bader charges likewise", "nearest_atoms": ["Mo1 | -0.69 -0.71 -0.12 | 0.04 0.02 0.03 | 0.00 0.81 | 2.90 2.64", "O1 | 0.69 0.71 0.12 | 0.04 0.00 0.02 | 0.00 0.01 | -0.59 -0.61", "O2 | 0.66 -0.10 1.28 | 0.01 0.01 0.03 | 0.00 0.01 | -0.64 -0.66", "O3 | 0.72 -1.55 -0.86 | 0.02 -0.05 -0.20 | 0.00 0.04 | -1.10 -1.22", "O4 | -1.30 0.48 -1.49 | 0.02 0.05 0.01 | 0.00 0.01 | -1.19 -1.23", "O5 | -1.29 -1.85 1.32 | 0.03 -0.01 0.01 | 0.00 0.00 | -1.21 -1.24", "O6 | -1.81 -1.96 -1.14 | -0.01 -0.04 -0.04 | 0.00 0.03 | -1.24 -1.27", "O7 | -1.73 0.68 1.06 | -0.06 0.05 0.06 | 0.00 0.02 | -1.25 -1.28", "In1 | 2.45 2.09 0.23 | 0.00 0.00 0.01 | 0.00 0.00 | 1.99 1.99", "O8 | 0.93 3.02 1.56 | 0.00 0.01 0.01 | 0.00 0.00 | -1.30 -1.30", "In2 | -0.25 1.61 2.60 | -0.03 0.00 -0.01 | 0.00 0.01 | 1.98 1.98", "O9 | 1.35 3.11 -1.23 | 0.00 0.00 0.00 | 0.00 0.00 | -1.30 -1.30", "In3 | -0.20 2.29 -2.55 | -0.01 -0.02 0.01 | 0.00 0.00 | 1.98 1.98", "In4 | -0.25 -2.88 -2.64 | 0.00 0.02 0.04 | 0.00 0.02 | 1.98 1.98", "In5 | 2.36 -0.56 -2.60 | -0.06 -0.03 0.04 | 0.00 0.00 | 1.98 1.99"]}, "curves_in_HSE06": {"columns": "x | Q in u½Å | the cell's energy in eV above its own minimum, of Mo_In–O_i(+3) | of Mo_In–O_i(+2). Brackets mark a point that the curve leaves out, as one charge's electrons are changing their state there or before it, and a dash one that wasn't obtained.", "points": ["-1.90 | -3.96 | 2.610 | –", "-1.41 | -2.94 | 1.408 | –", "-0.93 | -1.95 | 0.607 | –", "-0.46 | -0.96 | 0.144 | (1.217)", "0.00 | 0.00 | 0.000 | 0.766", "0.25 | 0.52 | 0.042 | 0.434", "0.50 | 1.04 | 0.168 | 0.194", "0.75 | 1.57 | 0.375 | 0.049", "1.00 | 2.09 | 0.664 | 0.000", "1.42 | 2.97 | 1.340 | 0.144", "1.86 | 3.89 | 2.295 | 0.607", "2.30 | 4.81 | 3.518 | 1.410", "2.75 | 5.75 | 5.061 | 2.613"]}, "host_crystal": {"primitive_cell_Å": ["5.0785 5.0785 5.0785", "5.0785 -5.0785 -5.0785", "-5.0785 5.0785 -5.0785"], "supercell_matrix": [[-1, 1, 0], [-1, -1, -2], [-1, -2, -1]], "nearest_image_Å": 14.4, "means_over_directions_in_r²SCAN": {"optical_permittivity": 4.31, "static_permittivity": 10.5, "mean_longitudinal_optical_phonon_meV": 70}, "masses_of_one_band_and_valley_in_HSE06": {"electron": {"density_of_states": 0.22, "harmonic_mean": 0.22}, "hole": {"density_of_states": 5.0, "harmonic_mean": 4.4}}}, "notes_on_the_results": {"notes_with_values_in_HSE06_unless_they_name_another_method": ["Mo_In–O_i(+2) is never the lowest charge (a negative U), by at least 0.28 eV: +3 and +1 are equal at 1.17 eV from the valence band's edge."]}, "run_times": ["HSE06 relaxation and search for lower electronic states in our DFT code, 3 runs (161 atoms): 24 to 42 s each on one H100.", "HSE06 in our DFT code: both charges' relaxations, the points of both curves, and the searches for lower electronic states (161 atoms): 219 s on one H100.", "HSE06 relaxation of the perfect supercell, and band edges in the primitive cell, in our DFT code (160 atoms): 18 s on one H200.", "HSE06 electron–phonon couplings with the band edges in our DFT code (161 atoms): 239 s on one H100.", "DD-r²SCAN in our DFT code: both charges' relaxations, the points of both curves, and the searches for lower electronic states (161 atoms): 313 s on one H100.", "DD-r²SCAN relaxation of the perfect supercell, and band edges in the primitive cell, in our DFT code (160 atoms): 17 s on one H100.", "HISS in our DFT code: both charges' relaxations, the points of both curves, and the searches for lower electronic states (161 atoms): 309 s on one H100.", "HISS relaxation of the perfect supercell, and band edges in the primitive cell, in our DFT code (160 atoms): 38 s on one H200.", "r²SCAN in our DFT code: both charges' relaxations, the points of both curves, and the searches for lower electronic states (161 atoms): 1,032 s on 32 vCPUs (AMD EPYC 9755).", "r²SCAN relaxation of the perfect supercell, and band edges in the primitive cell, in our DFT code (160 atoms): 28 s on 32 vCPUs (AMD EPYC)."]}